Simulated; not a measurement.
{"formula": "CoCl2", "space_group": "R-3m", "property": "relaxed structure and ground state", "method": {"name": "optB88-vdW", "program": "VASP 6.6.1", "in_general": "The crystal is relaxed with density functional theory in VASP, a plane-wave PAW code, using optB88-vdW, a nonlocal van der Waals functional, with spin. DFT starts from a learned potential's guess (PET-MAD or PET-OMat) where that lies near the starting structure, and from the starting structure too where the guess goes far. A few collinear magnetic orders are tried wherever a moment survives, and the relaxation keeps the starting symmetry unless such an order lowers it. All this is at 0 K, for perfectly ordered crystals, without zero-point energy, spin–orbit coupling or a Hubbard U. VASP gives the energies, forces and stresses, and our own optimiser moves the atoms and the cell, with the stress corrected for the finite cutoff.", "caveats": ["This functional's exchange is a GGA's, which makes a magnetic insulator's gap far too narrow, or closes it. In our test rev-vdW-DF2 gave NiCl₂ 1.0 eV, where HSE06 gave 4.2."]}, "notes": ["This functional's exchange is a GGA's, which makes a magnetic insulator's gap far too narrow, or closes it. In our test rev-vdW-DF2 gave NiCl₂ 1.0 eV, where HSE06 gave 4.2."], "structure": {"cell": {"a": 3.525, "c": 17.102}, "sites": [["Co", "3a", 0, 0, 0], ["Cl", "6c", 0, 0, 0.255]], "relaxed_in": "optB88-vdW", "starting_structure": "a measured one from the Crystallography Open Database", "before_relaxation": {"space_group": "R-3m", "cell": {"a": 3.543, "c": 17.431}, "sites": [["Co", "3a", 0, 0, 0], ["Cl", "6c", 0, 0, 0.25]]}}, "values": {"volume_Å3_per_atom": 20.45, "density_g_per_cm3": 3.51, "formation_energy_eV_per_atom": -0.802, "band_gap_eV": 0.37, "least_direct_gap_eV": 0.4, "magnetic_order": "antiferromagnetic", "net_spin_moment_μB_per_formula_unit": 0.0, "largest_atomic_spin_moment_μB": 2.49}, "measured": ["Measured at an unlisted temperature: a = 3.543 Å and c = 17.431 Å (Zeitschrift für Kristallographie 88, 136, 1934; COD 1011293). Cells that old were often given in kX units, and so may be 0.2% too short. The relaxed volume is 2.9% smaller. In the measured cell, the relaxed fractional coordinates put every atom within 0.09 Å of its measured place."], "notes_on_the_results": {"notes": ["Relaxed CoCl₂: space group R-3m, 3 atoms in the primitive cell, 20.45 Å³ per atom, 3.51 g/cm³", "Neighbours: Co has 6 Cl at 2.44 Å [CoCl₆ octahedron]. Cl has 3 Co at 2.44 Å. The shortest Co–Co distance is 3.53 Å.", "The strongest bonds, judged by their lengths, form layers, and the shortest contact between those is Cl–Cl at 3.64 Å.", "DFT ends in this structure both from the starting structure and from a learned potential's guess.", "Formation energy: −0.802 eV per atom, from ferromagnetic hcp Co (space group P6_3/mmc) and Cl₂ molecules.", "Magnetism: antiferromagnetic, with no net moment. Spins are parallel out to 3.53 Å, and opposed in all of the Co–Co pairs at 6.05 Å and in none at 6.11 Å. The spins form alternating (001) layers, 5.7 Å apart. The moments within atomic spheres, whose radii are about 0.4 of each atom's shortest bond and so grow with it, are Co ±2.49, Cl ±0.18 μB.", "This is the lowest state found from eight collinear starts. On the structure relaxed from parallel spins, rougher runs with fewer k-points give the states these energies in meV per Co, by the share of Co–Co pairs that are opposed: this order (none at 3.53 Å, all at 6.08 Å and none at 6.11 Å), −4.8; parallel, 0; 1/3 at 3.53 Å, 5/6 at 6.08 Å and 2/3 at 6.11 Å, +1.1; 2/3 at 3.53 Å, 1/3 at 6.08 Å and 1/3 at 6.11 Å, +10.7. With each relaxed and with the full k-points, this state lies 4.9 meV per Co below parallel spins. The list leaves out further states, from +11.7 up.", "Band gap (optB88-vdW): 0.37 eV, indirect. The least direct gap is 0.40 eV. That is in the zone of the magnetic cell, which is twice as large as the crystal's primitive cell and folds its bands."]}, "run_times": {"this_calculation": ["VASP, optB88-vdW single point, 14 runs: from 16 s (3 atoms, 196 k-points, light settings) to 2.8 min (12 atoms, 64 k-points, spin-polarised, light settings) on 16 vCPUs, summing to 14 min.", "The learned potential PET-OMat, finite-difference Hessian to precondition DFT's relaxation, 5 runs: from 7 s (3 atoms) to 9 s (6 atoms) on 4 vCPUs (AMD EPYC), summing to 39 s.", "VASP, optB88-vdW relaxation, 5 runs (spin-polarised): from 96 s (3 atoms, 196 k-points, 3 steps) to 10 min (3 atoms, 196 k-points, 10 steps) on 16 vCPUs, summing to 18 min.", "VASP, optB88-vdW single point with band energies (6 atoms, 169 k-points, bands at 188 k-points, spin-polarised): 2.7 min on 16 vCPUs (AMD EPYC).", "Together these used 9.5 vCPU-hours."]}}